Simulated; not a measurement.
{"formula": "NaCa2Si3O8(OH)", "space_group": "P-1", "property": "point defect", "of": {"defect": "Na vacancy"}, "method": {"name": "HSE06 supercell at one k-point, with the atoms held where r²SCAN left them after a search in PBEsol, and corrected for its size", "program": "VASP 6.6.1, with our DFT code for the band gap and the permittivities, and pydefect 0.10.1 for the correction", "known_error": "This sort of defect wasn't checked systematically, but donors' levels deeper than 0.1 eV were 0.3 eV from measured ones on average, and anion vacancies' 0.5 eV; it binds localised holes less deeply than our study in r²SCAN, by up to 2 eV in the widest gaps."}, "notes": ["Charges from +1 to −1 were calculated, in a supercell of 96 atoms whose images lie 10.0 Å apart. There, at one mean-value k-point, away from Γ, VASP relaxed six defect structures with PBEsol, and then, with r²SCAN, the best at each charge that the defect held. A relaxation stops, often at its first step in the second functional, once it is predicted to gain under 4 meV more in the first or 8 meV in the second, and that gain is counted. One that runs out of steps may have up to 50 meV left. The size correction (after Kumagai and Oba) uses a static permittivity of 5.9 to 8.0 by axis.", "The remaining notes are on the crystal's structure and ground state.", "The gap in r²SCAN is typically 20 to 30% too narrow, by our tests."], "caution": "Some of these results are doubtful; see the notes after them.", "structure": {"cell": {"a": 7.027, "b": 7.033, "c": 7.971, "alpha": 102.44, "beta": 95.27, "gamma": 90.71}, "sites": [["Na", "2i", 0.1579, 0.2444, 0.4459], ["Ca", "2i", 0.3572, 0.9049, 0.1441], ["Ca", "2i", 0.3588, 0.4159, 0.1528], ["H", "2i", 0.032, 0.1354, 0.1639], ["Si", "2i", 0.1536, 0.5466, 0.784], ["Si", "2i", 0.1637, 0.0989, 0.7797], ["Si", "2i", 0.3552, 0.7645, 0.5486], ["O", "2i", 0.0405, 0.9946, 0.1858], ["O", "2i", 0.0431, 0.3464, 0.1808], ["O", "2i", 0.1137, 0.3085, 0.7346], ["O", "2i", 0.2256, 0.5895, 0.6022], ["O", "2i", 0.2263, 0.9644, 0.5986], ["O", "2i", 0.3224, 0.6038, 0.9388], ["O", "2i", 0.3267, 0.1125, 0.936], ["O", "2i", 0.3746, 0.7132, 0.3458], ["O", "2i", 0.4461, 0.2028, 0.3296]], "relaxed_in": "r²SCAN", "starting_structure": "a measured one from the Crystallography Open Database"}, "values": {"host_band_gap_eV": 6.76, "stable_charges": [0, -1], "further_charges_may_be_stable": true, "transition_levels": [{"charges": "0/-1", "above_valence_band_eV": 0.91, "below_conduction_band_eV": 5.85}]}, "ground_state": {"method": "r²SCAN", "program": "our DFT code", "energy_above_hull_meV_per_atom": 0, "magnetic_order": "none"}, "notes_on_the_results": {"notes": ["VASP then ran HSE06 on two of the defect's structures and on the perfect cell, with the atoms held. Those are the states that were stable in r²SCAN or might become so, and the hybrid hasn't tested any other charge. The valence-band top is the perfect cell's highest level, moved by r²SCAN's step from its k-point to the true top, and the gap of 6.8 eV is HSE06's by our DFT code.", "As the Fermi level rises through the gap, the defect's charge goes from 0 to −1. (0/−1) lies 0.91 eV above the valence-band top and 5.85 eV below the conduction-band bottom. No positive state was found to be stable in the gap (but no starting structure put a second hole into the first one's distortion).", "Counting from the valence-band top, the study from r²SCAN's energies, in the same gap, has (0/−1) at 1.91 eV. That study's energy at a charge of 0 isn't plain r²SCAN's, whose self-interaction tends to spread a carrier. The trapped hole's energy is taken from its orbital, as calculated in the same structure without that carrier.", "At a charge of −1, its nearest H (at first 2.30 Å away) moves about 0.1 Å inwards, and its 6 nearest O (at first 2.30 to 2.56 Å away) move about 0.05 Å outwards. At a charge of 0, with one unpaired electron and 77% of the atoms' spin on one O, its nearest H (at first 2.30 Å away) moves about 0.1 Å inwards, and its 6 nearest O (at first 2.30 to 2.56 Å away) move about 0.05 Å outwards.", "With self-interaction taken out, the study in r²SCAN traps a hole 1.91 eV from the valence-band top, at a charge of 0. Methods can differ by half an eV or more on such a carrier, even on one structure.", "The study in r²SCAN has these doubts, which the hybrid hasn't tested. With the Fermi level at the valence-band top, Ca on Na's site and a distant vacancy of Ca together cost 0.6 eV less, so there this vacancy may turn into such a pair.", "HSE06 often makes so wide a gap too narrow, by a few tenths of an eV or, in the widest, by over 2 eV, so levels may lie further from one edge or both than is given, and one just inside the true gap may be missed."]}, "run_times": {"this_property": ["Our DFT code, r²SCAN single point (32 atoms, 24 k-points): 13 s on 4 vCPUs (Intel Xeon 6975P-C).", "Our DFT code, HSE06 single point with band energies (32 atoms, 18 k-points, bands at 3 k-points): 2.7 min on 16 vCPUs (AMD EPYC).", "Our DFT code, r²SCAN single point with band energies (32 atoms, 48 k-points, bands at 4 k-points): 10 s on 16 vCPUs (AMD EPYC).", "Our DFT code, r²SCAN DFPT Γ-point phonons, permittivity and Born charges with their ground state (32 atoms, 24 k-points, further k-points of its own for the field's response): 69 s on 16 vCPUs (AMD EPYC).", "pydefect, finite-size charge corrections, 14 runs: 2 to 3 s each on 4 vCPUs (AMD EPYC), summing to 37 s.", "Its runs, timed or not, include those on the perfect crystal, and the semilocal search for the defect's structures."]}}